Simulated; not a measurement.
{"material": "amorphous Al₇₇Y₂₃ oxide", "family": "silicate glasses and oxynitrides", "design": {"base": "Al", "second": "Y", "second_percent": 23, "third": null, "third_percent": 0, "fourth": null, "fourth_percent": 0, "nitrogen": 0}, "nominal_atomic_percent": {"Al": 30.8, "O": 60.0, "Y": 9.2}, "method": "One cell of this glass, which learned potentials quenched from the melt and DFT then relaxed. One cell's values scatter about the glass's. Springs kept the hot anions from pairing. So fast a quench leaves more disorder than a real glass has, and the composition may really crystallise or unmix. VASP then calculated the cells in r²SCAN+rVV10 at one k-point, without spin. A cell counts as relaxed if no force is over 0.15 eV/Å. A learned potential proposes how the ions follow a strain or a field, and directions in which it slides are pinned. That can leave one cell's modulus a fifth too high. The moduli are Voigt's averages, an upper bound. Neighbours are counted within 1.32 times the cation's usual distance to its three nearest anions, and their means are over the cations. The mean bond length averages each kind of bond's median. The formation energy is from the elements' crystals and molecules, whose runs had their own cutoff and k-meshes, with no correction. The electrons' responses are plain r²SCAN's. The spectrum is of independent electrons on a finer mesh, with the empty bands raised by HSE06's shift. Tauc's line is fitted where α is 30,000 to 200,000 per cm, and no gap is given where it ends well below the cells' lowest transitions. The index is at 633 nm, from ε∞ in a finite field, with that spectrum's dispersion.", "check_against_measurements": {"summary": "Against measurements on dense films and bulk glasses of oxides and oxynitrides, this method's mean error, and its root-mean-square error in a change, were: density 1% low and 5% (45 cases); Young's modulus 18% low and 21% (29 cases); index 1% high and 3% (34 cases); dielectric constant κ 3% low and 37% (76 cases); Tauc gap 13% low and 23% (31 cases, and 1 with no value). Over amorphous materials of all sorts, they were 1% high and 2% for 50 bond lengths, and 1% high and 13% for 53 coordination numbers. No formation energy or thermal conductivity was compared.", "properties": {"density": {"bar": "met", "least_change_taken_as_resolved": "12%"}, "Young's modulus": {"bar": "missed, with an error in a change of 21% (23% among films), against a bar of 11% and 64% for predicting no change", "least_change_taken_as_resolved": "26%"}, "refractive index": {"bar": "missed, with an error in a change of 4.1% among films, against a bar of 3.5% and 19% for predicting no change", "least_change_taken_as_resolved": "7%"}, "dielectric constant κ": {"bar": "missed, with an error in a change of 37% (45% among films), against a bar of 15% and 90% for predicting no change", "least_change_taken_as_resolved": "45%"}, "Tauc gap": {"bar": "missed, with an error in a change of 23%, against a bar of 9% and 39% for predicting no change", "least_change_taken_as_resolved": "26%"}, "mean bond length": {"bar": "missed, with an error in a change of 2.7% among films, against a bar of 2% and 22% for predicting no change", "least_change_taken_as_resolved": "4%"}, "mean coordination number": {"bar": "missed, with an error in a change of 13% (15% among films), against a bar of 10% and 69% for predicting no change", "least_change_taken_as_resolved": "17%"}}}, "atoms_in_the_cell": {"Al": 31, "O": 60, "Y": 9}, "density_g_per_cm3": 3.741, "youngs_modulus_gpa": 130.963, "mean_coordination": 5.0, "mean_bond_length_angstrom": 1.951, "formation_energy_ev_per_atom": -3.381, "bulk_modulus_gpa": 97.237, "shear_modulus_gpa": 51.337, "failures": [], "structure_from_the_learned_potential": {"cubic_cell_side_angstrom": 10.494, "positions_angstrom": {"Al": [[5.012, 3.066, 3.43], [2.901, 8.532, 3.723], [7.068, 1.162, 5.64], [4.633, 2.973, 6.457], [5.108, 2.621, 9.654], [5.446, 6.555, 3.166], [0.087, 7.531, 4.015], [3.07, 8.509, 0.641], [5.299, 5.248, 8.097], [2.311, 2.861, 1.059], [8.589, 7.77, 1.181], [0.91, 1.052, 7.092], [9.252, 6.942, 6.499], [2.642, 0.429, 9.572], [8.108, 2.012, 8.045], [2.361, 3.324, 8.901], [4.83, 10.1, 5.809], [4.267, 0.894, 1.301], [1.081, 5.787, 1.382], [7.928, 3.21, 3.414], [9.827, 1.334, 3.992], [10.329, 2.254, 9.534], [1.617, 9.002, 6.475], [7.22, 7.875, 8.773], [8.188, 6.103, 3.742], [4.278, 7.791, 8.154], [5.844, 0.12, 8.433], [7.325, 4.396, 6.071], [5.822, 8.59, 0.596], [8.948, 9.692, 6.656], [2.036, 5.987, 7.305]], "O": [[3.772, 2.049, 2.624], [3.55, 3.43, 10.38], [5.837, 4.475, 9.607], [6.54, 9.36, 9.534], [1.376, 4.437, 8.003], [7.644, 7.008, 10.218], [5.619, 1.895, 0.816], [10.305, 5.826, 0.181], [9.924, 0.914, 0.051], [8.652, 2.986, 9.552], [7.658, 2.724, 6.463], [5.652, 4.467, 6.564], [4.939, 4.782, 2.878], [1.856, 5.294, 5.703], [7.626, 0.282, 7.381], [5.921, 6.922, 7.983], [4.358, 7.904, 9.943], [9.643, 6.143, 4.775], [0.866, 0.841, 3.323], [3.883, 3.215, 4.874], [3.654, 5.878, 8.321], [4.918, 9.348, 7.398], [1.47, 8.377, 4.819], [5.354, 7.046, 1.504], [5.243, 1.324, 6.333], [1.061, 3.221, 10.329], [0.178, 9.854, 7.201], [6.412, 10.068, 5.069], [0.34, 6.788, 7.321], [2.414, 0.094, 6.448], [9.672, 8.388, 2.746], [1.74, 1.58, 8.607], [8.406, 6.156, 2.036], [7.921, 3.343, 1.702], [2.262, 6.795, 0.443], [2.222, 8.899, 2.164], [6.522, 1.777, 8.892], [9.24, 8.42, 5.373], [1.092, 6.419, 3.014], [8.535, 8.158, 7.685], [6.512, 2.246, 3.995], [8.787, 0.721, 2.636], [7.408, 4.649, 4.33], [9.77, 8.636, 0.197], [1.981, 9.344, 9.944], [3.984, 3.152, 8.045], [3.91, 7.09, 3.87], [2.508, 1.087, 0.759], [6.843, 7.209, 3.999], [2.61, 7.833, 7.386], [7.278, 8.985, 1.574], [9.491, 3.037, 4.179], [4.333, 0.748, 9.334], [3.801, 9.871, 4.406], [4.508, 9.663, 1.227], [8.499, 5.337, 6.915], [8.845, 0.505, 5.236], [9.928, 1.959, 7.766], [2.109, 4.38, 1.919], [1.043, 2.201, 5.743]], "Y": [[2.574, 1.27, 4.487], [0.016, 4.08, 6.147], [2.794, 5.204, 3.878], [4.191, 5.624, 0.337], [0.494, 7.584, 9.419], [7.841, 1.36, 0.745], [0.355, 10.078, 1.518], [7.854, 9.346, 3.686], [8.232, 4.892, 0.173]]}}, "structure_relaxed_by_dft": {"cubic_cell_side_angstrom": 10.484, "positions_angstrom": {"Al": [[5.004, 3.066, 3.413], [2.895, 8.519, 3.722], [7.063, 1.16, 5.631], [4.626, 2.964, 6.456], [5.097, 2.616, 9.643], [5.432, 6.556, 3.181], [0.085, 7.535, 4.015], [3.078, 8.488, 0.64], [5.295, 5.24, 8.088], [2.305, 2.85, 1.077], [8.582, 7.767, 1.181], [0.912, 1.05, 7.086], [9.248, 6.941, 6.487], [2.64, 0.418, 9.548], [8.102, 2.011, 8.039], [2.356, 3.33, 8.909], [4.829, 10.085, 5.805], [4.254, 0.893, 1.296], [1.08, 5.778, 1.391], [7.926, 3.198, 3.407], [9.834, 1.336, 3.993], [10.327, 2.252, 9.519], [1.613, 8.988, 6.48], [7.212, 7.87, 8.758], [8.175, 6.097, 3.741], [4.28, 7.78, 8.139], [5.842, 0.122, 8.427], [7.318, 4.394, 6.067], [5.819, 8.58, 0.592], [8.938, 9.685, 6.646], [2.036, 5.978, 7.295]], "O": [[3.745, 2.067, 2.602], [3.545, 3.421, 10.382], [5.833, 4.463, 9.6], [6.534, 9.35, 9.524], [1.364, 4.441, 8.009], [7.621, 7.006, 10.211], [5.61, 1.895, 0.82], [10.297, 5.83, 0.185], [9.906, 0.907, 0.036], [8.651, 2.991, 9.532], [7.655, 2.722, 6.452], [5.645, 4.454, 6.56], [4.936, 4.784, 2.871], [1.84, 5.273, 5.7], [7.622, 0.283, 7.375], [5.918, 6.912, 7.965], [4.363, 7.891, 9.927], [9.631, 6.141, 4.77], [0.873, 0.835, 3.31], [3.887, 3.202, 4.869], [3.651, 5.866, 8.31], [4.921, 9.339, 7.396], [1.463, 8.388, 4.816], [5.326, 7.062, 1.523], [5.245, 1.317, 6.331], [1.057, 3.216, 10.333], [0.175, 9.852, 7.195], [6.416, 10.049, 5.072], [0.353, 6.816, 7.307], [2.414, 0.094, 6.459], [9.666, 8.383, 2.732], [1.73, 1.583, 8.606], [8.384, 6.158, 2.036], [7.916, 3.343, 1.696], [2.277, 6.775, 0.46], [2.227, 8.883, 2.158], [6.518, 1.777, 8.886], [9.238, 8.418, 5.36], [1.092, 6.424, 3.019], [8.526, 8.153, 7.672], [6.502, 2.237, 3.986], [8.777, 0.739, 2.64], [7.405, 4.637, 4.328], [9.756, 8.634, 0.188], [1.991, 9.32, 9.923], [3.974, 3.149, 8.042], [3.902, 7.081, 3.904], [2.499, 1.074, 0.743], [6.836, 7.205, 4.006], [2.634, 7.818, 7.353], [7.272, 8.991, 1.566], [9.493, 3.042, 4.173], [4.329, 0.756, 9.317], [3.799, 9.862, 4.399], [4.502, 9.656, 1.214], [8.488, 5.341, 6.915], [8.844, 0.512, 5.235], [9.924, 1.967, 7.751], [2.083, 4.362, 1.938], [1.036, 2.185, 5.723]], "Y": [[2.576, 1.264, 4.484], [0.004, 4.055, 6.155], [2.778, 5.193, 3.882], [4.206, 5.613, 0.342], [0.492, 7.573, 9.418], [7.83, 1.356, 0.741], [0.362, 10.075, 1.501], [7.854, 9.345, 3.675], [8.233, 4.89, 0.171]]}}, "run_times": ["melt and quench on the learned potential PET-MAD-S 1.6, 6 runs (100 atoms): 2,880 to 4,367 s each on 4 vCPUs (AMD EPYC, Intel Xeon).", "r²SCAN+rVV10 relaxation in VASP, 6 runs (100 atoms): 228 to 473 s each on 16 vCPUs (AMD EPYC, Intel Xeon).", "r²SCAN response to a field in VASP, 4 runs (100 atoms): 593 to 1,290 s each on 16 vCPUs (AMD EPYC, Intel Xeon).", "r²SCAN+rVV10 force constants in VASP, 4 runs (100 atoms): 442 to 588 s each on 16 vCPUs (AMD EPYC, Intel Xeon).", "r²SCAN+rVV10 elastic constants in VASP, 6 runs (100 atoms): 570 to 870 s each on 16 vCPUs (AMD EPYC, Intel Xeon).", "HSE06 levels in VASP, 4 runs (100 atoms): 105 to 214 s each on 16 vCPUs (AMD EPYC, Intel Xeon).", "r²SCAN optical spectrum in VASP, 4 runs (100 atoms): 358 to 546 s each on 16 vCPUs (AMD EPYC, Intel Xeon)."]}